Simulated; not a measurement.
{"formula": "TaV2Te6", "space_group": "C2/m", "property": "band gap", "method": {"name": "HSE06, without phonons or spin–orbit coupling", "program": "dft", "known_error": "In our tests HSE06 left no gap in two magnets that are measured to have one of about 1 eV or more."}, "notes": ["The calculation keeps the crystal's symmetry, so it could miss a gap that needs orbitals or charges to order, or atoms to pair.", "Spin–orbit coupling, which is left out, can open a gap in a partly filled 4d or 5d shell.", "The remaining notes are on the crystal's structure and ground state.", "r²SCAN+rVV10 can give a metal moments that are too large, or that the real one lacks, and can choose the wrong order."], "caution": "Some of these results are doubtful; see the notes after them.", "values": {"band_gap_eV": 0.0}, "structure": {"cell": {"a": 14.042, "b": 3.764, "c": 10.917, "beta": 120.84}, "sites": [["Ta", "2a", 0, 0, 0], ["V", "4i", 0.3281, 0, 0.6535], ["Te", "4i", 0.0056, 0, 0.2559], ["Te", "4i", 0.3327, 0, 0.4139], ["Te", "4i", 0.3305, 0, 0.9107]], "relaxed_in": "r²SCAN+rVV10", "starting_structure": "a calculated one from the Alexandria database"}, "ground_state": {"method": "r²SCAN+rVV10", "program": "dft", "energy_above_hull_meV_per_atom": 62, "band_gap_eV": 0.0, "band_gap_with_spin_orbit_eV": 0.0, "magnetic_order": "ferromagnetic", "kind_of_order_is_decided_in_this_method": false}, "notes_on_the_results": {"notes": ["Neither spin has a gap at the Fermi level in HSE06.", "HSE06's state is the lower of two that were found with the d or f orbitals filled differently, by 5 meV per atom.", "The remaining notes are on the crystal's structure and ground state.", "Another structure of this formula, one from OQMD in space group C2/m too but with its atoms arranged differently, lies 5 meV per atom below the crystal.", "The magnetic order is undecided, since the lowest states are too close to rank with confidence.", "Spin–orbit coupling takes the ground state's density of states at the Fermi level from 0.28 to 0.23 per eV per atom."]}, "run_times": {"this_property": ["HSE06 single point with band energies (9 atoms, 81 k-points, bands at 9 k-points, spin-polarised): 1.9 min on 16 vCPUs (AMD EPYC).", "HSE06 single point with band energies (9 atoms, 81 k-points, bands at 9 k-points, spin-polarised): 85 s on 32 vCPUs (AMD EPYC).", "PBEsol+U single point, 6 runs (9 atoms, 16 k-points, spin-polarised): 8 to 11 s each on 4 vCPUs (AMD EPYC), summing to 57 s.", "PBEsol+U search for the lowest filling of the orbitals (9 atoms, 16 k-points, spin-polarised, light settings): 2.5 min on 4 vCPUs (AMD EPYC).", "Together these used 89 vCPU-minutes."]}}